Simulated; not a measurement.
{"formula": "GaTaO4", "space_group": "Cmmm", "property": "relaxed structure and formation energy", "method": {"name": "r²SCAN", "program": "dft", "known_error": "On oxides and halides in our tests, it missed measured formation enthalpies by 0.07 eV per atom and volumes by 1% on average. Its competing phases and elements may have used any of our builds. Put on one zero, their energies agreed within 0.13 meV per atom in nine of ten, but about one magnetic run in fifty ended in another state."}, "notes": ["A learned potential took the relaxation's first steps, and DFT finished it. No distortion of lower symmetry was looked for, except any that an order of spins or orbitals brings, so the crystal may be unstable against one.", "The values with spin–orbit coupling rest on a further run, with no atom moved. All the others leave it out.", "The hull is built from a list of measured and predicted phases of these elements, in the same method. Most of those were relaxed by a learned potential and then loosely by DFT, which in a few left the potential's cell as it was.", "In our tests the cohesive energies of 22 transition metals missed by 0.4 eV per atom on average, and a compound carries its elements' errors in proportion.", "A label such as O1 counts that element's sites, in the structure's order.", "The formation energy is relative to α-Ga, bcc Ta and O₂ molecules.", "The gap in r²SCAN is typically 20 to 30% too narrow, by our tests."], "structure": {"cell": {"a": 6.472, "b": 6.667, "c": 3.025}, "sites": [["Ga", "2a", 0, 0, 0], ["Ta", "2c", 0.5, 0, 0.5], ["O", "4h", 0.1956, 0, 0.5], ["O", "4i", 0, 0.3061, 0]], "relaxed_in": "r²SCAN", "before_relaxation": {"source": "a calculated one from the Alexandria database", "space_group": "Cmmm", "cell": {"a": 6.549, "b": 6.795, "c": 3.048}, "sites": [["Ga", "2a", 0, 0, 0], ["Ta", "2c", 0.5, 0, 0.5], ["O", "4h", 0.1957, 0, 0.5], ["O", "4i", 0, 0.3081, 0]]}}, "values": {"formation_energy_eV_per_atom": -2.657, "energy_above_hull_meV_per_atom": 30, "cohesive_energy_eV_per_atom": 6.35, "band_gap_eV": 2.54, "gap_is_direct": true, "least_direct_gap_eV": 2.54, "density_g_per_cm3": 8.01, "volume_Å3_per_atom": 10.88, "magnetic_order": "none", "formation_energy_with_spin_orbit_eV_per_atom": -2.655, "band_gap_with_spin_orbit_eV": 2.54, "least_direct_gap_with_spin_orbit_eV": 2.54, "dimensions_of_bonding": 3, "is_polar": false, "nearest_neighbours_Å": {"Ga–O": 1.97, "Ta–O": 1.97}, "neighbours": {"Ga": "6 O (4 at 1.97 and 2 at 2.04 Å) [GaO₆ octahedron, angles 80 to 100°]", "Ta": "6 O (2 at 1.97 and 4 at 1.99 Å) [TaO₆ octahedron, angles 81 to 99°]", "O1": "1 Ta at 1.97 Å and 2 Ga at 1.97 Å", "O2": "2 Ta at 1.99 Å and 1 Ga at 2.04 Å"}, "shortest_distances_of_other_pairs_Å": {"Ga–Ga": 3.03, "Ta–Ta": 3.03, "Ga–Ta": 3.57}, "lowest_mixture_of_other_formulas": [{"formula": "Ta2O5", "space_group": "C2/c", "share_of_atoms": 0.583, "formation_energy_eV_per_atom": -3.09, "structure_is_by_analogy": true}, {"formula": "Ga2O3", "space_group": "C2/m", "share_of_atoms": 0.417, "formation_energy_eV_per_atom": -2.087, "structure_is_from": "the Materials Project"}], "energy_above_that_mixture_meV_per_atom": 15}, "measured": ["Measured on GaTaO4 (P2/c): band gap 4.61 eV (powder, diffuse reflectance)."], "notes_on_the_results": {"notes": ["Through its 6 O, Ga shares edges with 2 Ga, and corners with 8 Ta. Through its 6 O, Ta shares edges with 2 Ta, and corners with 8 Ga.", "The crystal lies 30 meV per atom above another structure of this formula, one built by analogy with a form of InTaO₄, in space group P2/c. That structure has a formation energy of −2.687 eV per atom and 10.6 Å³ per atom, and is listed with 12 atoms in its primitive cell. On its own mesh of k-points, that structure's gap is 4.1 eV in r²SCAN.", "No moments survive from a start with parallel spins.", "The band gap is direct, at Γ."]}, "run_times": {"relaxation_and_ground_state": ["The learned potential PET-MAD, first guess at the structure, which DFT may not use (6 atoms): 15 s on 4 vCPUs (AMD EPYC).", "r²SCAN single point, 3 runs (6 atoms): from 6 s (576 k-points) to 7 s (128 k-points, spin-polarised) on 4 vCPUs (AMD EPYC), summing to 19 s.", "r²SCAN relaxation (6 atoms, 128 k-points, 7 steps): 8 s on 4 vCPUs (AMD EPYC).", "r²SCAN single point with band energies, 2 runs (6 atoms, 128 k-points): 5 s (bands at 4 k-points) and 7 s (bands at 154 k-points) on 4 vCPUs (AMD EPYC).", "r²SCAN+SOC single point with band energies (6 atoms, 90 k-points, bands at 11 k-points): 6 s on 4 vCPUs (AMD EPYC).", "Together these used 4.0 vCPU-minutes."]}}